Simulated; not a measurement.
{"formula": "Ag7RhF12", "space_group": "R-3", "property": "a calculation that gave no result", "of": {"calculation": "the phonons' Boltzmann equation", "settings": {"functional": "r2SCAN", "temperature": 300, "grain": 100}}, "method": {"name": "the phonons' Boltzmann equation, for the crystal as relaxed in r²SCAN", "program": "dft"}, "notes": ["The remaining notes are on the crystal's structure and ground state.", "Without a U, r²SCAN can turn an insulating oxide or halide with moments into a metal.", "r²SCAN can give a metal moments that are too large, or that the real one lacks, and can choose the wrong order."], "caution": "The crystal's structure or ground state is in some doubt; see the notes after the results.", "structure": {"cell": {"a": 12.58, "c": 6.51}, "sites": [["Ag", "3a", 0, 0, 0], ["Ag", "18f", -0.0044, 0.4281, 0.1776], ["Rh", "3b", 0, 0, 0.5], ["F", "18f", 0.0116, 0.1293, 0.6831], ["F", "18f", 0.0477, 0.4284, 0.78]], "relaxed_in": "r²SCAN", "starting_structure": "a calculated one from the Alexandria database"}, "ground_state": {"method": "r²SCAN", "program": "dft", "energy_above_hull_meV_per_atom": 70, "magnetic_order": "ferromagnetic"}, "notes_on_the_results": {"notes": ["The conductivity isn't settled, since in 1 of the first 2 pairs of displaced supercells the electrons settled with other magnetic moments than the crystal's at rest. The supercells have other k-points and another smearing than the ground state, which can change a metal's moments too.", "The remaining notes are on the crystal's structure and ground state.", "The Rh ions lie on a symmetry axis and, by a rough count from the net moment, may have their d level partly filled, and no run started from a Jahn–Teller distortion that alternates from ion to ion. So r²SCAN could have missed a gap that needs such a distortion, or an order of the orbitals or charges."]}, "run_times": {"this_calculation": ["Drawing of randomly displaced supercells: 3 s on 4 vCPUs (Intel Xeon).", "r²SCAN single point, 4 runs (spin-polarised): from 77 s (60 atoms, 32 k-points) to 3.7 min (100 atoms, 12 k-points) on 16 vCPUs (Intel Xeon), summing to 11 min.", "Together these used 2.8 vCPU-hours."]}}